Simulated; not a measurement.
{"step": "MoCl5* → MoCl4* + Cl*", "covered_by": "Cl*, 10 in the cell, or 7.4 a nm²", "face": "Mo₃Si(110)", "about": "Part of a network of reactions for the thermal atomic layer deposition of Mo3Si on itself. The slab was cut from the crystal at rev-vdW-DF2's lattice (a = 4.891 Å), and is 6.7 Å thick, with its lowest 44% of atoms held and Si outermost. In rev-vdW-DF2 it had the lowest surface energy of 15 endings of 5 low-index faces that aren't polar, each in its smallest cell, at chemical potentials midway between those of the film's equilibria with its two neighbouring solids. In rev-vdW-DF2's tests of this slab with Cl, CO and an adatom, a finer k-mesh than the energies' moved an energy of adsorption by up to 0.008 eV (0.5%), a wider cell (where the site was the same) by 0.005 eV (0.3%), and more held layers by 0.05 eV (3.1%), where the percentages are of those energies' mean size.", "method": "Plane-wave PAW DFT in our DFT code. rev-vdW-DF2 made the structures and vibrations, from starts that learned potentials proposed, and r²SCAN+rVV10, optB88-vdW and RPBE are single points on those structures. optB88-vdW is close kin to rev-vdW-DF2, so their agreement shows little. RPBE has no dispersion, so it binds large fragments too weakly, to the slab and to each other. A star marks what is adsorbed. Energies are electronic, with no zero-point energy unless they say so. PET-MAD ran with D3 dispersion. The slab is Mo48Si24, with its lowest 32 atoms held, in a cell of 1.35 nm² by 27.5 Å, with a dipole correction. Its k-mesh is 2×2 shifted for structures and 3×3 shifted for energies, which are extrapolated from a Gaussian smearing of 0.2 eV. Each energy had a search for lower electronic states. rev-vdW-DF2's also tested for a magnet, and the other methods have spin only where it found one. In a bond or a structure the slab's atoms are marked (s) and the layer's (l), and z is from the slab's highest atom under the layer alone. Atoms count as bonded within 1.22 times the sum of their covalent radii plus 0.1 Å, and hollows of different stacking aren't told apart. Wavenumbers are with the slab held still, so by the reduced mass the stretch of a bond to one of its atoms is too low, by up to about half where that atom is much the lighter. The layer is held still too, so the stretch of a heavy atom's bond to one of its light atoms can be several times too low. The layer's copies are spectators, and whatever the equation names is added to them. Every structure has that same count, which stay whole on the slab but are arranged anew, and its energy is taken against the layer alone, as its own search arranged it, which needn't be the lowest way. What is added can squeeze the spectators into the rest of a small cell, which can cost more than on a wide face at this coverage. Only a metal atom that is added, bare or in a complex, may bond to spectators, and not if one of its ligands is their like. Any other bond to one counts as another species, and so as another step. Whether such a layer would form, or last at a process's temperature, isn't tested here. Each reactant and product is at its lowest found, in a cell of its own with the whole layer. But MoCl5* was sought by landing the free molecule, so a lower form may lie behind a barrier. A path may pass through such a form, and the values still count from the given one.", "the_layer_alone_in_rev-vdW-DF2": {"copies_by_their_bonds": {"Cl to 1 Mo and 1 Si": 6, "Cl to 1 Mo": 2, "Cl to 1 Si": 2}}, "search": "The learned potential PET-MAD began 18 scans and 40 guesses with the bonds half made, tried tops in 64 further arrangements of the spectators, and refined the lowest. DFT tried 3 of its lowest paths, and a lower one may exist. Moves between sites, of the spectators too, are taken to be faster than the step.", "known_errors": ["Against 15 barriers of small molecules on Ru, Rh, Ir and NiAl, derived from measurements (three are those of functionals that match molecular beams, one of them RPBE), the mean absolute error was 0.41 eV (46% of the mean size) in rev-vdW-DF2, 0.50 (55%) in r²SCAN+rVV10, 0.35 (39%) in optB88-vdW and 0.16 (18%) in RPBE. On average rev-vdW-DF2 put the 7 from the gas 0.56 eV (77%) too low, the 5 splittings on the surface 0.29 eV (31%) too low and the 3 recombinations 0.28 eV (22%) too high. In rev-vdW-DF2, 29 differences between them of over 0.2 eV (0.87 on average) were 58% off, and 86% had the right sign. So rev-vdW-DF2 missed our pass mark (0.2 eV and 25%, with differences under 50% off and 85% right in sign). RPBE met it. Trends between faces are barely tested. No measured case had a halogen, a precursor or a large ligand, or was on Mo or a silicide.", "In all 26 whole reactions that were checked against tabulated enthalpies (of metal halides, carbonyls and RuO₄), all four methods put the way from the gaseous precursor to the film too far uphill, by a mean 1.6 to 1.9 eV a molecule (47% to 57% of the mean size). Their spread doesn't show this error, and how it's shared among the steps is unknown.", "That check is of clean faces. Among spectators only two values were checked, water's binding among O on Ru and CO's barrier to burning among O on Rh (with 0.44 of a layer, against the measured 0.5), and the mean absolute error was 0.18 eV (20% of the mean size) in rev-vdW-DF2, 0.33 (37%) in r²SCAN+rVV10, 0.18 (21%) in optB88-vdW and 0.27 (30%) in RPBE. These are too few for a pass.", "A lower arrangement may exist. A fragment that is no step's reactant has seldom had such a start.", "Of 161 random states and tops on covered faces, a search twice as long from another seed found one lower by over 0.1 eV for 29 (18%), by 1.12 eV at most, and only a higher one for 25. It found one for 1 of the 2 that had none.", "In 14 random cases with no spin in the narrower cells, VASP's r²SCAN+rVV10 gave the saddles' heights over their two ends within 0.008 eV of this program's on average (1.0% of their mean size), and 0.04 eV at worst."], "outcome": "The top is a saddle that was converged on DFT's forces, with a negative curvature along its mode. DFT relaxations from its two sides gave the structures before and after it. Those could stop at 0.05 eV/Å, so either may be a shelf and no true minimum.", "top_above_the_reactants_eV": {"covered": {"rev-vdW-DF2": 0.74, "r²SCAN+rVV10": 1.17, "optB88-vdW": 1.15, "RPBE": 2.67, "range": "1.93 eV, 135% of their mean size (0.43 eV without RPBE)"}, "clean": {"rev-vdW-DF2": 0.19, "r²SCAN+rVV10": 0.35, "optB88-vdW": 0.14, "RPBE": 0.27}}, "top_above_the_free_molecule_eV": {"covered": {"rev-vdW-DF2": -0.13, "r²SCAN+rVV10": -0.06, "optB88-vdW": 0.15, "RPBE": 3.29, "range": "3.42 eV, 377% of their mean size (0.28 eV without RPBE)", "signs": "differ"}, "clean": {"rev-vdW-DF2": -3.53, "r²SCAN+rVV10": -3.54, "optB88-vdW": -3.5, "RPBE": -1.74}}, "rise_of_the_top_from_the_clean_face_eV": {"rev-vdW-DF2": 3.39, "r²SCAN+rVV10": 3.49, "optB88-vdW": 3.65, "RPBE": 5.03, "range": "1.64 eV, 42% of their mean size (0.26 eV without RPBE)", "signs": "agree"}, "entrance": {"about": "A rough estimate of what it costs to get through the layer. PET-MAD pressed the molecule through the layer onto the slab and lifted it off in several ways, and DFT relaxed only the highest point of the lowest one or two, with the height of its centre held and springs that keep its bonds from stretching far, which can raise it. A point whose layer then moved by over 0.8 Å is passed over, so the easiest way in may be lower. It lay 2.3 Å from the slab. That is no saddle, it includes any rearranging of the layer, and the factor has no entropy. In rev-vdW-DF2 it takes 0.6 eV/Å to hold it there, so it's on a steep slope, and the top lies elsewhere. The layer moved by up to 0.3 Å in that relaxation, so a point further in may lie higher.", "above_the_free_molecule_eV": {"rev-vdW-DF2": 1.4, "r²SCAN+rVV10": 1.29, "optB88-vdW": 1.48, "RPBE": 4.18, "range": "2.89 eV, 138% of their mean size (0.19 eV without RPBE)", "signs": "agree"}, "°C": [200, 300, 400], "log10_Boltzmann_factor": {"rev-vdW-DF2": [-14.9, -12.3, -10.5], "r²SCAN+rVV10": [-13.8, -11.4, -9.7], "optB88-vdW": [-15.8, -13.0, -11.1], "RPBE": [-44.6, -36.8, -31.3], "range": [30.8, 25.4, 21.6], "range_without_RPBE": [2.0, 1.6, 1.4]}}, "rates": {"about": "By transition-state theory, at kT/h over the highest in free energy of the top and the two sides, with no tunnelling, diffusion or count of equivalent paths. Where two fragments meet, a constant is per site, and is to be multiplied by both coverages. The adsorbate's atoms vibrate harmonically on a rigid slab, with imaginary modes and those under 50 cm⁻¹ raised to that, which understates the entropy of what is loosely bound. They leave out the layer's own vibrations and the entropy of its arrangements. The products apart have no energy here, so no rise to them is counted.", "°C": [200, 300, 400], "forward": {"rev-vdW-DF2_zero_point_change_to_the_top_eV": 0.03, "rev-vdW-DF2_prefactor_over_the_top_at_300_°C_per_s": "7.3e+09", "log10_rate_constant_per_s": {"rev-vdW-DF2": [1.7, 3.1, 4.0], "r²SCAN+rVV10": [-3.0, -0.8, 0.8], "optB88-vdW": [-2.7, -0.6, 0.9], "RPBE": [-18.9, -13.9, -10.4], "range": [20.6, 17.0, 14.4], "range_without_RPBE": [4.7, 3.9, 3.2]}}, "from_the_gas": {"about": "Of an ideal gas that is trapped at every collision, and then either leaves or takes this step, on 15 sites a nm². It assumes a free way to where the path begins, which may be a ready hole in the layer, so the real chance may be orders of magnitude lower, as by the entrance's factor.", "collisions_per_site_and_s_at_10_Pa": [4900.0, 4400.0, 4100.0], "log10_chance_per_collision_if_the_way_in_is_free": {"rev-vdW-DF2": [-7.1, -7.2, -7.2], "r²SCAN+rVV10": [-7.9, -7.8, -7.7], "optB88-vdW": [-10.2, -9.7, -9.3], "RPBE": [-43.6, -37.2, -32.8], "range": [36.5, 30.0, 25.6], "range_without_RPBE": [3.1, 2.5, 2.1]}}}, "in_rev-vdW-DF2": {"apart": {"MoCl5*": "Cl to 1 Mo; Cl to 1 Si", "MoCl4*": "Mo to 2 Mo and 2 Si; Cl to 1 Mo; Cl to 1 Mo and 1 Si"}, "along_the_path": {"before": {"eV_against_the_top_on_the_structures_mesh": -0.15, "parting_Mo1–Cl5_Å": 2.65, "bonded": "Mo to 2 Mo and 2 Si; Cl to 1 Si (×2); Cl to 1 Mo (×2)"}, "top": {"eV_against_the_top_on_the_structures_mesh": 0.0, "parting_Mo1–Cl5_Å": 3.28, "bonded": "Mo to 3 Mo and 2 Si; Cl to 1 Si (×2); Cl to 1 Mo (×2)"}, "after": {"eV_against_the_top_on_the_structures_mesh": -0.04, "parting_Mo1–Cl5_Å": 3.66, "bonded": "Mo to 3 Mo and 3 Si; Cl to 1 Si (×2); Cl to 1 Mo (×2)"}}, "at_the_top": {"bonds_to_the_slab_Å": {"Mo1–Si(s)": [2.47, 2.73], "Mo1–Mo(s)": [2.77, 2.99, 3.39], "Cl2–Si(s)": [2.21], "Cl4–Si(s)": [2.2], "Cl5–Mo(s)": [2.35], "Cl6–Mo(s)": [2.44]}, "own_bonds_Å": {"Mo1–Cl2": 2.4, "Mo1–Cl3": 2.38, "Mo1–Cl4": 2.55, "Mo1–Cl6": 2.38}, "bader_charge_e": -1.49, "bader_charges_e": {"Mo1": 1.09, "Cl2": -0.57, "Cl3": -0.47, "Cl4": -0.61, "Cl5": -0.48, "Cl6": -0.45}, "work_function_eV": {"the_layer_alone": 5.65, "with_it": 5.77}, "wavenumbers_cm-1": "33i 95 104 124 141 143 155 160 189 219 231 244 254 289 295 307 346 351", "to_the_nearest_spectators_Å": ["Cl2–Cl(l) 2.95", "Cl6–Cl(l) 2.97", "Cl4–Cl(l) 3.00"], "structure_Å": "Mo1 0.00 0.00 1.12; Cl2 -1.40 1.78 1.92; Cl3 -0.33 -0.74 3.35; Cl4 1.97 -1.53 1.66; Cl5 -3.00 -1.21 1.66; Cl6 1.75 1.46 1.79; Mo(s) 1.16 -1.26 -1.81; Mo(s) -0.82 0.17 -1.75; Mo(s) 1.60 1.42 -0.65; Si(s) -0.85 2.26 -0.16; Si(s) -0.72 -1.97 -0.18; Si(s) 2.99 -0.76 -0.13; Mo(s) -3.10 -1.04 -0.68; Cl(l) -2.36 4.54 1.56; Cl(l) 3.82 3.59 1.94; Cl(l) 3.31 -4.19 1.98"}}, "notes": ["MoCl5* is bound differently on the clean face (Mo to 2 Mo and 2 Si; Cl to 1 Mo (×2); Cl to 1 Si (×2)), so the two faces' values are of unlike states.", "In RPBE the reactant lies above the free molecule at this structure, so barriers and rates from that state mean little there."], "doubts": ["Some of these results are doubtful; see the notes after them."], "notes_on_the_results": {"doubts": ["On PET-MAD 14 of 112 starts of MoCl5* on the clean face broke up, so it may split as it lands. Its state is only the lowest that stayed whole.", "On PET-MAD 41 of 112 starts of MoCl4* on the clean face broke up, so it may split as it lands. Its state is only the lowest that stayed whole."]}, "run_times": ["a search for a fragment's layers with the learned potential PET-MAD (92 atoms): 3,029 s on 16 vCPUs (AMD EPYC).", "anneals by molecular dynamics, and relaxations with a learned potential, and not DFT (82 atoms): 42 s on one shared H100.", "relaxations with a learned potential, and not DFT (82 atoms): 2 s on one shared H100.", "rev-vdW-DF2 relaxation of a slab in our DFT code, 5 runs (82 atoms): 70 to 501 s each on 16 vCPUs (AMD EPYC, Intel Xeon).", "rev-vdW-DF2 single point on a slab in our DFT code, with a search for lower electronic states, 4 runs (82 to 88 atoms): 28 to 513 s each on 16 vCPUs (AMD EPYC, Intel Xeon).", "a search for a fragment's poses with the learned potential PET-MAD (78 atoms): 893 s on 16 vCPUs (AMD EPYC).", "a search for a step's saddles with the learned potential PET-MAD, 2 runs (78 to 88 atoms): 878 to 1,277 s each on 16 vCPUs (AMD EPYC).", "a search for a fragment's poses among spectators with the learned potential PET-MAD (88 atoms): 781 s on 16 vCPUs (AMD EPYC).", "rev-vdW-DF2 search for a saddle and its ends in our DFT code, with the learned potential PET-MAD choosing the steps (88 atoms): 8,977 s on 16 vCPUs (Intel Xeon).", "r²SCAN+rVV10 single point on a slab in our DFT code, with a search for lower electronic states, 2 runs (82 to 88 atoms): 188 to 199 s each on 16 vCPUs (AMD EPYC).", "optB88-vdW single point on a slab in our DFT code, with a search for lower electronic states, 2 runs (82 to 88 atoms): 64 to 150 s each on 16 vCPUs (AMD EPYC, Intel Xeon).", "RPBE single point on a slab in our DFT code, with a search for lower electronic states, 2 runs (82 to 88 atoms): 58 to 125 s each on 16 vCPUs (Intel Xeon).", "rev-vdW-DF2 force constants of an adsorbate by finite differences in our DFT code (88 atoms): 2,873 s on 16 vCPUs (Intel Xeon)."]}